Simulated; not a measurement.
{"material": "amorphous SiO₂/largely crystalline HfO₂ with an oxide layer of 75% Zr and 25% Sr", "family": "dipole layers between amorphous silica and largely crystalline hafnia", "design": {"dopant": "Sr", "codopant": "Zr", "share": 75}, "added_cations_1e14_per_cm2": {"Sr": 1.81, "Zr": 5.44}, "method": "Learned potentials made this structure. NEP89 quenched the two films, and PET-MAD relaxed them, and then, with every mass set to 25 u, melted the middle of the stack at 5000 K, held it at 3200 K for 4.5 ps, cooled it to 1400 K in 9 ps and then to 100 K, and relaxed it. r²SCAN at 500 eV (PAW, Γ point, dipole correction) then relaxed it for up to 12 steps, towards 0.12 eV/Å. Atoms tagged 0 stayed where the potentials put them, and those tagged 2 moved as one body. The undoped stacks' and crystalline oxides' values were calculated beforehand in the DFT code, with the same PAW files. A threshold shift is the vacuum step of a blank, which is the same stack with a layer of HfO₂, less this stack's.", "check_against_measurements": "This method missed its check: for six elements, differences between mean shifts were 0.32 V off, where 0.25 was allowed and predicting no change gives 0.44. That supports a large change's direction, and not its size. The other quantities are unchecked. Measured with Sr alone, in other stacks: the most negative of five caps of unknown dose (Kirsch et al., Applied Physics Letters, 2008), whose shifts were 0.25 to 0.6 V in size (Sivasubramani et al., VLSI Symposium 2007). No measured shift was compared for Zr.", "limits": "There is no silicon channel, gate metal or fixed charge, and the layer was put at the interface by hand. The potentials have no explicit long-range electrostatics. PET-MAD's energies favour large dipoles more than r²SCAN's do, so it probably exaggerates differences between layers. The slab's free faces can set its gap. The melt's height is fixed by an assumed volume for each oxide, which the added thickness mostly repeats.", "note": "This is one small glass. Its step scatters from glass to glass by 0.6 to 1.2 V, depending on the layer, so only the mean of many is a prediction. A state's shares are as the DFT code divides it among the atoms, and another division would give other shares.", "zero_of_the_shifts": "The blank only adds HfO₂ to HfO₂, which should shift nothing, yet its vacuum step lies 0.26 ± 0.05 V from that of the stack with no layer, for an unknown cause. So the zero of these shifts is unsure by about that much, and those from the blank were mostly more negative than the measured ones.", "threshold_shift_of_all_cells_V": {"mean": -0.429, "standard_error": 0.064, "cells": 127, "mean_from_the_stack_with_no_layer": -0.161}, "r2SCAN": {"vacuum_step_hafnia_less_silica_eV": -2.74, "slab_gap_eV": 3.327, "highest_filled_state_shares": {"Si": 0.04, "O": 0.95, "Hf": 0.0, "Zr": 0.0, "Sr": 0.01}, "lowest_empty_state_shares": {"Si": 0.0, "O": 0.39, "Hf": 0.57, "Zr": 0.04, "Sr": 0.0}, "threshold_shift_V": 0.435, "largest_force_left_eV_per_angstrom": 0.13, "dopants": {"Sr": {"effective_coordination_number": 5.59, "oxygen_bond_angstrom": 2.556, "share_of_its_oxygens_on_Si": 0.55, "share_of_its_oxygens_on_Hf": 0.36}, "Zr": {"effective_coordination_number": 5.3, "oxygen_bond_angstrom": 2.096, "share_of_its_oxygens_on_Si": 0.48, "share_of_its_oxygens_on_Hf": 0.48}}, "Si_O_Si_bridges": 39, "oxygens_on_one_Si": 18, "O_O_bonds": 0}, "structure_from_the_learned_potentials": {"cell_angstrom": [10.5, 10.5, 29.0], "elements": "Si O Si Si Si O O Si O O Si O O O O O Si O Si O O O O Si O Si Si O O O O Si O O O Si Si Si O O O Si Si Si Si O Si O O O O O O Si O O Si O O O O O O O O O Si O O Si O O Hf Hf O O O O Hf O Hf O O O O O O O Hf O O O O Hf Hf O O O Hf Hf O O Hf Hf O O O Hf O O O O O O O Hf Hf O Hf O O O O O O O O Hf O Hf O Hf Hf O O Hf O Hf O Hf O Hf Hf O Zr O O Zr Zr O O O Zr O O Sr O Sr Zr O O O O O Zr O", "tags": "0001010000011000011101010110001101000011101101101010110000110100111010112122212111221112112122221221222122112211222122111122111212112112212211111111111111111111111111", "positions_angstrom": [[4.517, 4.554, 6.063], [3.075, 4.313, 6.756], [4.161, 9.939, 6.08], [6.612, 9.263, 11.616], [8.043, 7.101, 6.145], [4.448, 0.807, 10.043], [4.951, 3.144, 5.406], [3.866, 0.668, 8.561], [1.1, 3.578, 8.423], [8.564, 9.489, 8.511], [5.426, 1.963, 6.423], [9.416, 0.457, 10.702], [6.482, 3.394, 16.524], [9.339, 2.092, 8.151], [1.422, 2.11, 6.315], [8.844, 5.83, 5.549], [1.598, 0.598, 6.896], [6.623, 6.691, 17.091], [5.619, 1.584, 10.873], [9.818, 8.44, 13.011], [9.036, 8.365, 6.207], [4.532, 3.826, 14.26], [6.899, 2.22, 6.989], [8.982, 10.491, 16.468], [2.257, 0.732, 8.374], [5.253, 6.748, 10.945], [9.166, 9.468, 10.073], [7.51, 6.721, 7.643], [4.508, 1.939, 7.777], [8.569, 0.456, 6.254], [3.79, 6.849, 11.707], [0.31, 7.928, 11.904], [5.689, 4.797, 7.17], [6.158, 5.808, 11.896], [2.621, 10.382, 5.86], [6.006, 6.187, 7.942], [9.541, 4.578, 6.264], [8.461, 1.982, 6.77], [7.949, 8.85, 10.915], [5.487, 6.109, 9.472], [10.339, 8.374, 10.36], [9.264, 9.726, 7.044], [2.997, 3.557, 14.702], [3.123, 8.068, 12.576], [1.624, 3.633, 6.87], [2.302, 2.103, 14.724], [5.358, 9.457, 14.012], [5.227, 0.574, 5.608], [5.552, 8.34, 10.841], [0.638, 4.596, 6.005], [10.124, 3.92, 13.149], [5.017, 7.252, 7.221], [5.462, 0.374, 14.737], [3.56, 7.928, 15.414], [9.304, 4.631, 7.898], [4.519, 5.859, 5.072], [5.155, 7.275, 5.594], [0.322, 10.137, 7.089], [0.621, 6.29, 12.177], [5.142, 4.677, 18.285], [6.736, 7.377, 5.211], [2.73, 7.53, 14.092], [4.384, 8.617, 5.173], [4.37, 9.854, 7.719], [1.809, 8.617, 11.891], [9.695, 3.529, 10.333], [0.506, 5.209, 13.403], [8.979, 3.137, 5.748], [3.573, 6.626, 16.363], [10.008, 3.449, 8.783], [2.021, 4.721, 14.073], [0.034, 6.007, 14.804], [3.63, 2.664, 22.408], [1.777, 6.188, 19.751], [8.873, 1.253, 21.923], [3.632, 1.291, 23.882], [1.882, 3.781, 22.106], [5.659, 10.112, 17.684], [0.131, 2.667, 22.404], [7.181, 2.243, 20.322], [5.86, 1.291, 16.453], [3.781, 10.452, 19.774], [5.378, 1.253, 21.922], [3.628, 6.551, 23.853], [1.746, 10.166, 18.088], [8.942, 7.748, 18.394], [7.314, 10.165, 19.689], [1.885, 9.038, 22.094], [5.448, 6.148, 19.783], [0.205, 10.232, 20.173], [7.13, 4.112, 23.927], [0.067, 7.539, 20.3], [3.627, 4.109, 23.928], [0.133, 7.921, 22.374], [5.378, 5.259, 23.492], [8.878, 3.778, 22.112], [3.803, 1.539, 16.869], [3.636, 9.347, 23.912], [8.883, 10.497, 23.5], [0.276, 8.718, 18.682], [5.378, 3.779, 22.116], [0.132, 4.112, 23.921], [7.133, 7.918, 22.378], [7.163, 3.568, 18.626], [0.129, 6.551, 23.846], [5.376, 6.506, 21.9], [5.058, 7.866, 18.769], [8.83, 6.232, 19.761], [5.387, 9.036, 22.097], [1.882, 6.511, 21.896], [0.2, 2.298, 20.234], [3.621, 5.742, 20.265], [7.127, 1.293, 23.884], [0.134, 9.349, 23.912], [0.132, 1.292, 23.873], [8.995, 0.893, 19.821], [3.634, 7.919, 22.376], [7.127, 6.552, 23.855], [5.68, 0.756, 19.879], [5.572, 2.126, 18.457], [3.184, 4.108, 16.261], [6.793, 5.252, 14.605], [8.874, 6.508, 21.897], [7.137, 9.348, 23.918], [8.844, 2.349, 18.416], [2.404, 8.094, 19.354], [0.904, 6.923, 17.684], [1.882, 5.259, 23.485], [0.039, 5.045, 20.024], [7.127, 2.665, 22.409], [3.376, 2.505, 20.105], [7.046, 8.447, 18.082], [8.88, 5.259, 23.487], [8.1, 9.125, 16.271], [7.104, 4.963, 20.082], [5.385, 10.497, 23.501], [1.886, 1.255, 21.921], [3.565, 3.205, 18.191], [8.882, 9.036, 22.095], [1.886, 10.497, 23.498], [10.454, 0.316, 15.799], [1.83, 0.987, 19.801], [3.646, 9.172, 18.228], [6.684, 8.9, 13.226], [6.032, 4.096, 12.894], [8.755, 4.838, 18.186], [2.998, 9.285, 16.152], [1.454, 5.564, 16.296], [8.639, 2.199, 11.293], [2.033, 4.643, 18.417], [1.612, 2.112, 18.004], [6.274, 0.334, 11.729], [1.9, 0.823, 16.251], [9.435, 10.307, 18.052], [7.922, 1.182, 16.161], [8.38, 7.43, 14.503], [7.604, 2.882, 12.928], [8.794, 3.467, 15.116], [5.55, 5.284, 16.153], [6.987, 2.174, 10.194], [7.126, 7.512, 20.145], [5.003, 2.77, 11.752], [0.293, 3.978, 16.544], [5.13, 8.241, 15.097], [0.017, 3.652, 18.526], [4.111, 9.331, 12.967]]}, "structure_after_r2SCAN": {"cell_angstrom": [10.5, 10.5, 29.0], "elements": "Si O Si Si Si O O Si O O Si O O O O O Si O Si O O O O Si O Si Si O O O O Si O O O Si Si Si O O O Si Si Si Si O Si O O O O O O Si O O Si O O O O O O O O O Si O O Si O O Hf Hf O O O O Hf O Hf O O O O O O O Hf O O O O Hf Hf O O O Hf Hf O O Hf Hf O O O Hf O O O O O O O Hf Hf O Hf O O O O O O O O Hf O Hf O Hf Hf O O Hf O Hf O Hf O Hf Hf O Zr O O Zr Zr O O O Zr O O Sr O Sr Zr O O O O O Zr O", "tags": "0001010000011000011101010110001101000011101101101010110000110100111010112122212111221112112122221221222122112211222122111122111212112112212211111111111111111111111111", "positions_angstrom": [[4.517, 4.554, 6.063], [3.075, 4.313, 6.756], [4.161, 9.939, 6.08], [6.313, 9.176, 11.678], [8.043, 7.101, 6.145], [4.411, 0.677, 10.04], [4.951, 3.144, 5.406], [3.866, 0.668, 8.561], [1.1, 3.578, 8.423], [8.564, 9.489, 8.511], [5.426, 1.963, 6.423], [9.43, 0.359, 10.78], [5.928, 2.697, 16.535], [9.339, 2.092, 8.151], [1.422, 2.11, 6.315], [8.844, 5.83, 5.549], [1.598, 0.598, 6.896], [5.923, 5.876, 17.461], [5.52, 1.437, 10.946], [9.397, 7.873, 13.063], [9.036, 8.365, 6.207], [4.092, 3.335, 14.236], [6.899, 2.22, 6.989], [8.428, 9.778, 16.4], [2.257, 0.732, 8.374], [5.126, 6.576, 10.928], [9.005, 9.41, 10.117], [7.51, 6.721, 7.643], [4.508, 1.939, 7.777], [8.569, 0.456, 6.254], [3.556, 6.499, 11.433], [-0.128, 7.431, 11.916], [5.689, 4.797, 7.17], [5.945, 5.719, 12.048], [2.621, 10.382, 5.86], [6.006, 6.187, 7.942], [9.541, 4.578, 6.264], [8.461, 1.982, 6.77], [7.663, 9.034, 10.913], [5.562, 6.004, 9.488], [9.932, 8.087, 10.446], [9.264, 9.726, 7.044], [2.572, 2.944, 14.647], [2.794, 7.498, 12.463], [1.624, 3.633, 6.87], [1.879, 1.486, 14.679], [4.913, 8.944, 13.987], [5.227, 0.574, 5.608], [5.336, 8.18, 10.878], [0.638, 4.596, 6.005], [9.782, 3.233, 12.988], [5.017, 7.252, 7.221], [4.858, -0.148, 14.72], [3.163, 7.276, 15.291], [9.304, 4.631, 7.898], [4.519, 5.859, 5.072], [5.155, 7.275, 5.594], [0.322, 10.137, 7.089], [0.135, 5.74, 12.152], [4.502, 3.888, 18.328], [6.736, 7.377, 5.211], [2.53, 6.743, 13.911], [4.384, 8.617, 5.173], [4.37, 9.854, 7.719], [1.403, 8.019, 11.945], [9.622, 3.482, 10.324], [0.067, 4.599, 13.321], [8.979, 3.137, 5.748], [3.129, 6.048, 16.343], [10.008, 3.449, 8.783], [1.544, 4.096, 14.046], [-0.52, 5.269, 14.729], [3.084, 1.745, 22.359], [1.21, 5.454, 19.688], [8.327, 0.334, 21.874], [3.086, 0.373, 23.833], [1.336, 2.863, 22.057], [5.136, 9.424, 17.63], [-0.415, 1.748, 22.354], [6.635, 1.39, 20.28], [5.327, 0.62, 16.448], [3.179, 9.696, 19.659], [4.832, 0.334, 21.873], [3.081, 5.633, 23.804], [1.171, 9.435, 17.95], [8.389, 6.993, 18.347], [6.766, 9.349, 19.645], [1.339, 8.12, 22.045], [4.952, 5.476, 19.636], [-0.342, 9.413, 20.1], [6.584, 3.194, 23.878], [-0.479, 6.73, 20.229], [3.08, 3.191, 23.879], [-0.413, 7.003, 22.325], [4.832, 4.341, 23.443], [8.332, 2.86, 22.062], [3.234, 0.808, 16.875], [3.09, 8.429, 23.863], [8.337, 9.578, 23.451], [-0.286, 7.951, 18.59], [4.832, 2.861, 22.067], [-0.414, 3.193, 23.872], [6.587, 7.0, 22.329], [6.614, 2.792, 18.635], [-0.417, 5.633, 23.797], [4.83, 5.588, 21.851], [4.534, 7.354, 18.913], [8.287, 5.432, 19.688], [4.841, 8.118, 22.048], [1.336, 5.593, 21.847], [-0.359, 1.477, 20.191], [3.096, 5.372, 20.184], [6.581, 0.375, 23.834], [-0.412, 8.431, 23.863], [-0.414, 0.374, 23.824], [8.443, 0.099, 19.769], [3.088, 7.0, 22.327], [6.581, 5.633, 23.806], [5.101, -0.071, 19.8], [5.01, 1.384, 18.46], [2.714, 3.454, 16.234], [6.273, 4.782, 14.806], [8.328, 5.589, 21.848], [6.591, 8.43, 23.868], [8.292, 1.587, 18.398], [1.755, 7.363, 19.146], [0.289, 6.123, 17.593], [1.336, 4.341, 23.436], [-0.514, 4.24, 19.974], [6.581, 1.747, 22.36], [2.808, 1.7, 20.086], [6.52, 7.771, 18.106], [8.334, 4.341, 23.438], [7.553, 8.4, 16.22], [6.562, 4.187, 20.041], [4.839, 9.579, 23.452], [1.34, 0.337, 21.872], [2.995, 2.419, 18.195], [8.336, 8.118, 22.046], [1.339, 9.579, 23.449], [9.9, -0.377, 15.744], [1.266, 0.17, 19.726], [3.068, 8.418, 18.103], [6.329, 8.615, 13.244], [5.653, 3.898, 12.915], [8.211, 4.054, 18.111], [2.473, 8.602, 15.983], [0.909, 4.811, 16.255], [8.676, 2.142, 11.395], [1.51, 3.896, 18.405], [1.043, 1.371, 17.964], [5.865, 0.194, 11.97], [1.36, 0.14, 16.15], [8.868, 9.568, 17.986], [7.374, 0.48, 16.121], [7.794, 6.84, 14.323], [7.254, 2.794, 12.919], [8.225, 2.938, 15.18], [4.924, 4.556, 16.246], [6.961, 1.892, 10.358], [6.629, 6.726, 20.14], [4.775, 2.69, 11.626], [-0.217, 3.225, 16.498], [4.737, 7.689, 15.051], [-0.526, 2.866, 18.498], [3.689, 8.787, 12.937]]}, "run_times": ["melt and quench of 2 cells with the learned potential PET-MAD, 64 runs (166 atoms): 2,000 to 5,212 s each on 4 vCPUs (AMD EPYC, Intel Xeon).", "r²SCAN relaxation, 128 runs (166 atoms): 101 to 847 s each on 16 vCPUs (AMD EPYC, Intel Xeon).", "HSE06 single point, 4 runs (166 atoms): 490 to 643 s each on 16 vCPUs (AMD EPYC)."]}